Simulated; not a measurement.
{"formula": "CuWO4", "space_group": "P-1", "property": "the paramagnet's gap, local moments and mass enhancement, from its d electrons' repulsion", "method": {"name": "DFT+DMFT, starting from the crystal as relaxed in r²SCAN", "program": "w2dynamics 1.1.5; Quantum ESPRESSO 7.5; TRIQS 4.0.2", "settings": {"double_counting": "following", "kelvin": 600, "anion_u": true}, "run_in": "r²SCAN+DMFT at 600 K", "by_quantity": ["band gap: r²SCAN+DMFT at 600 K, paramagnetic"], "in_general": "Dynamical mean-field theory solves open d shells' density–density repulsion by quantum Monte Carlo, without magnetic order, spin–orbit coupling or correlations between atoms. It starts from DFT, with a fixed U lowering anions' p levels. U is from linear response (±0.5 eV), and J 70% of the atom's. Gaps are mostly within 1 eV of measurement (Fe₂O₃'s is nearly doubled), γ within about threefold. Some Mott insulators stay metallic. Its bands are r²SCAN's, or PBEsol's if that loop fails, lets a d count run away or loses a high spin. In our tests its gaps on r²SCAN's and PBEsol's bands differed by up to about 0.8 eV, either way. On r²SCAN's its γ was lower in 9 of 10 metals, typically by 15%, and so further below measurement in 8. On r²SCAN's bands over a third of the high-spin oxides of Mn, Fe and Co didn't settle, and so got no values. On PBEsol's, the fluoride MnF₂'s gap is 2 to 4 eV too narrow. Quantum ESPRESSO gives the bands and U. TRIQS gives the orbitals and lattice sums, and w2dynamics the Monte Carlo, which TRIQS repeats. Our own scripts run the loop, fit the self-energy, and derive gaps, masses and γ.", "caveats": ["A broad band may give none, though it holds many states. The gap is found from a self-energy that is continued from imaginary frequencies, so gaps that differ by under about 0.4 eV may differ only by noise.", "Hund's coupling, the double counting and the use of a U on anions were chosen here to suit measured gaps, masses and heat capacities, perhaps including this crystal's."]}, "values": {"paramagnet's_state_by_DMFT_(insulator_semimetal_bad_metal_damped_metal_or_Fermi_liquid)": "insulator", "paramagnet's_gap_by_DMFT_in_eV": 2.9, "magnetic_ions'_share_of_the_states_at_the_poorer_edge_of_the_gap_by_DMFT_taken_as_0_if_there_is_no_gap_or_a_wide_band_sets_it_in_%": 54, "mass_enhancement_by_DMFT": null, "electronic_heat_capacity_coefficient_γ_by_DMFT_per_formula_unit_in_mJ/(mol_K²)": null, "paramagnet's_largest_lasting_local_moment_along_one_axis_by_DMFT_in_μB": 0.9, "largest_instantaneous_local_moment_along_one_axis_by_DMFT_in_μB": 0.94}, "structure": {"cell": {"a": 4.72, "b": 4.874, "c": 5.874, "alpha": 87.78, "beta": 82.03, "gamma": 86.96}, "sites": [["Cu", "2i", 0.0065, 0.2476, 0.3447], ["W", "2i", 0.4779, 0.2551, 0.8279], ["O", "2i", 0.2348, 0.9036, 0.3806], ["O", "2i", 0.2491, 0.4297, 0.649], ["O", "2i", 0.2832, 0.9485, 0.911], ["O", "2i", 0.2858, 0.4289, 0.1206]], "relaxed_in": "r²SCAN", "starting_structure": "a measured one from the Crystallography Open Database"}, "notes_on_the_results": {"notes": ["DFT+DMFT of the paramagnet at 600 K, by w2dynamics and TRIQS on Quantum ESPRESSO's r²SCAN bands without spin (with a GGA's pseudopotentials). The p levels are lowered by a fixed U, from linear response in other compounds: 8 eV on O. The d shells have U from linear response in PBEsol and J at 70% of the free atom's: 9.4 and 0.98 eV for Cu. The 5d shells of W were left as bands.", "The paramagnet is an insulator, with a gap of 2.9 eV, where the bands have none. In their nearest 0.5 eV, the main bodies of states are 54% Cu d on the filled side and 63% Cu d on the empty one.", "Cu's d shell holds 9.10 electrons with its share of the bonds (9.25 in the bands), and that number fluctuates by ±0.36. Electrons in each orbital, lowest level first (x and y lie about along the site's four shortest bonds): dxy 2.00; dxz 2.00; dyz 2.00; dz² 1.96; dx²−y² 1.15.", "Cu's moment is 0.94 μB at any instant, as a root mean square along one axis, and 0.86 μB of that lasts rather than being screened. Its d states peak at about −9.2, −2.6, −1.9 and +1.7 eV from the middle of the gap. Peaks that lie over 1 eV away are rough, and may merge. A broad band may give none, though it holds many states. The gap is found from a self-energy that is continued from imaginary frequencies, so gaps that differ by under about 0.4 eV may differ only by noise."]}, "run_times": {"this_calculation": ["Quantum ESPRESSO, DFPT@PBEsol linear-response Hubbard U with its ground state (12 atoms, 1 perturbed atom, coarse k- and q-meshes): 11 min on 16 vCPUs (AMD EPYC)."]}}